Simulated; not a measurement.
{"formula": "KCeSe2", "space_group": "R-3m", "property": "band gap", "method": {"name": "HSE06, without phonons or spin–orbit coupling", "program": "dft", "known_error": "We have no test on such magnets, and in our tests on 44 magnetic insulators of 3d metals HSE06 missed the measured gap by 0.7 eV on average."}, "notes": ["The least direct gap is taken within one spin.", "Coordinates of k are in the reciprocal axes of the conventional cell.", "The remaining notes are on the crystal's structure and ground state.", "r²SCAN leaves the 4f electron of trivalent Ce at the Fermi level, which can make an insulator a metal. A partly filled 4f shell has several states in r²SCAN, and a calculation can end in one that is up to 0.1 eV per atom above the lowest.", "r²SCAN+rVV10 can choose the wrong magnetic order, or give one to a crystal that really has none."], "caution": "The crystal's structure or ground state is in some doubt; see the notes after the results.", "values": {"band_gap_eV": 2.94, "gap_type": "between opposite spins", "valence_top_at": "Γ", "conduction_bottom_at": "zone-boundary point k = (0, 0.5, 1)", "least_direct_gap_eV": 3.14, "least_direct_gap_at": "zone-boundary point k = (0, 0.5, 1)"}, "structure": {"cell": {"a": 4.367, "c": 22.611}, "sites": [["K", "3a", 0, 0, 0], ["Ce", "3b", 0, 0, 0.5], ["Se", "6c", 0, 0, 0.2379]], "relaxed_in": "r²SCAN+rVV10", "starting_structure": "a calculated one from the Alexandria database"}, "ground_state": {"method": "r²SCAN+rVV10", "program": "dft", "energy_above_hull_meV_per_atom": 0, "band_gap_eV": 0.94, "magnetic_order": "ferromagnetic", "kind_of_order_is_decided_in_this_method": false}, "notes_on_the_results": {"notes": ["The valence top is in the minority spin, and the conduction bottom in the other.", "The remaining notes are on the crystal's structure and ground state.", "The magnetic order is undecided, since the lowest states are too close to rank with confidence."]}, "run_times": {"this_property": ["HSE06 single point with band energies (4 atoms, 64 k-points, bands at 5 k-points, spin-polarised): 67 s on 16 vCPUs (AMD EPYC)."]}}